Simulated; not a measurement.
{"material": "amorphous Ga₀.₉Be₀.₁O₁.₄₅ on GaN", "family": "amorphous insulators on GaN and silicon carbide", "design": {"channel": "GaN", "host": "Ga", "guest": "Be", "share": 0.1, "nitrogen": 0}, "what": "one periodic stack of amorphous Ga₀.₉Be₀.₁O₁.₄₅ and GaN(0001), with two interfaces", "formula": "Be5Ga168H18N120O86", "method": "Quenched from the melt with the learned potential PET-MAD, and partly relaxed in r²SCAN with the channel's inner planes held. The barriers use this stack's line-up, HSE06 edges for the channel, and dielectric-dependent PBE0 edges for the vibrating glass. The channel is two mirrored halves, whose backs are capped with hydrogen and face each other across a gap.", "check_against_measurements": {"summary": "Barriers for holes were compared with 18 photoemission values from three groups, mostly of simple oxides on GaN. A change of insulator within one group's values was 0.63 eV off, against 1.03 eV for predicting no change, but among the metal oxides alone it was hardly better than predicting no change. Barriers for electrons failed the same check (1.6 eV off, no better than no change), and oxynitrides, the interface's own dipole and the other properties are unchecked.", "properties": {"barrier for holes": {"bar": "missed, with an error in a change of 0.63 eV, where 0.5 was allowed and predicting no change gives 1.03", "least_change_taken_as_resolved": "0.65 eV"}}, "failed": {"barrier for electrons": "an error in a change of 1.63 eV, against a bar of 0.50 and 1.60 for predicting no change"}}, "known_limit": "Against 12 measured cases on GaN and SiC, ten of this method's conduction edges were within about 0.8 eV, as often high as low. MgO's was about 3 eV too low, and that of an oxide of Al and Ti 1.5 eV too high. So a change in the barrier for electrons between insulators was no better than predicting none.", "caveats": ["By our own rule, a cell is partly crystallised if its cations' strongest Bragg peak is over half a perfect crystal's. Glassy ones have 0.15 to 0.4 of it, and some lie between.", "The hybrid's gaps of these glasses can miss those of real films by about 2 eV either way. Silica's is 9.9 eV against a measured 8.9 (Afanas'ev and Stesmans, 2000), and MgO's barriers on GaN are 2.3 eV for holes and 0.1 for electrons, against a measured 1.2 and 2.8 (Supardan and colleagues, 2019)."], "against_photoemission": "This very pair wasn't compared. In the check's Ga₂O₃ on GaN, the insulator's conduction edge over the channel's valence edge is 0.38 eV below one group's measured value, and the barrier for holes is within 0.1 eV of one group's measured value. This design may miss by another amount.", "quench_ps": 13.8, "partly_crystallised": false, "strongest_bragg_peak_of_the_cations": 0.27, "barriers_ev": {"electrons": 0.944, "holes": 0.675}, "r2scan_gap_at_one_k_point_ev": 2.006, "largest_force_left_ev_angstrom": 0.261, "structure_from_learned_potential": {"lattice_angstrom": [[9.567, 5.524, 0.0], [-9.567, 5.524, 0.0], [0.0, 0.0, 45.837]], "sites_fractional": [["Ga", 0.9998, 0.4985, 0.6116], ["Ga", 0.1677, 0.8387, 0.6112], ["Ga", 0.0036, 0.0031, 0.611], ["Ga", 0.1633, 0.3334, 0.6122], ["Ga", 0.3376, 0.6713, 0.613], ["Ga", 0.3341, 0.174, 0.6101], ["Ga", 0.5046, 0.5083, 0.6117], ["Ga", 0.6692, 0.8356, 0.6117], ["Ga", 0.4965, 0.9994, 0.6109], ["Ga", 0.6658, 0.3356, 0.6106], ["Ga", 0.8434, 0.6726, 0.6154], ["Ga", 0.832, 0.1661, 0.6109], ["N", 0.1685, 0.6687, 0.5991], ["N", 0.3338, 0.0061, 0.5973], ["N", 0.1659, 0.1706, 0.5969], ["N", 0.333, 0.5022, 0.5993], ["N", 0.5019, 0.8354, 0.5975], ["N", 0.5033, 0.341, 0.5973], ["N", 0.6754, 0.6709, 0.5988], ["N", 0.8356, 0.0016, 0.598], ["N", 0.6648, 0.1679, 0.5978], ["N", 0.8343, 0.5028, 0.5991], ["N", 0.0015, 0.8361, 0.5976], ["N", 0.9976, 0.3326, 0.5973], ["Ga", 0.1673, 0.6669, 0.5559], ["Ga", 0.3333, 0.0007, 0.5551], ["Ga", 0.1662, 0.1671, 0.555], ["Ga", 0.3331, 0.5002, 0.556], ["Ga", 0.5003, 0.8333, 0.5553], ["Ga", 0.5005, 0.3346, 0.555], ["Ga", 0.6688, 0.6673, 0.5561], ["Ga", 0.8337, 0.0, 0.5554], ["Ga", 0.6664, 0.1668, 0.5552], ["Ga", 0.8336, 0.5012, 0.556], ["Ga", 0.9996, 0.8332, 0.5555], ["Ga", 0.9998, 0.3332, 0.5552], ["N", 0.0, 0.5, 0.5415], ["N", 0.1667, 0.8333, 0.5415], ["N", 0.0, 0.0, 0.5415], ["N", 0.1667, 0.3333, 0.5415], ["N", 0.3333, 0.6667, 0.5415], ["N", 0.3333, 0.1667, 0.5415], ["N", 0.5, 0.5, 0.5415], ["N", 0.6667, 0.8333, 0.5415], ["N", 0.5, 0.0, 0.5415], ["N", 0.6667, 0.3333, 0.5415], ["N", 0.8333, 0.6667, 0.5415], ["N", 0.8333, 0.1667, 0.5415], ["Ga", 0.0, 0.5, 0.4988], ["Ga", 0.1667, 0.8333, 0.4988], ["Ga", 0.0, 0.0, 0.4988], ["Ga", 0.1667, 0.3333, 0.4988], ["Ga", 0.3333, 0.6667, 0.4988], ["Ga", 0.3333, 0.1667, 0.4988], ["Ga", 0.5, 0.5, 0.4988], ["Ga", 0.6667, 0.8333, 0.4988], ["Ga", 0.5, 0.0, 0.4988], ["Ga", 0.6667, 0.3333, 0.4988], ["Ga", 0.8333, 0.6667, 0.4988], ["Ga", 0.8333, 0.1667, 0.4988], ["N", 0.1667, 0.6667, 0.4848], ["N", 0.3333, 1.0, 0.4848], ["N", 0.1667, 0.1667, 0.4848], ["N", 0.3333, 0.5, 0.4848], ["N", 0.5, 0.8333, 0.4848], ["N", 0.5, 0.3333, 0.4848], ["N", 0.6667, 0.6667, 0.4848], ["N", 0.8333, 1.0, 0.4848], ["N", 0.6667, 0.1667, 0.4848], ["N", 0.8333, 0.5, 0.4848], ["N", 0.0, 0.8333, 0.4848], ["N", 1.0, 0.3333, 0.4848], ["Ga", 0.1667, 0.6667, 0.4421], ["Ga", 0.3333, 1.0, 0.4421], ["Ga", 0.1667, 0.1667, 0.4421], ["Ga", 0.3333, 0.5, 0.4421], ["Ga", 0.5, 0.8333, 0.4421], ["Ga", 0.5, 0.3333, 0.4421], ["Ga", 0.6667, 0.6667, 0.4421], ["Ga", 0.8333, 1.0, 0.4421], ["Ga", 0.6667, 0.1667, 0.4421], ["Ga", 0.8333, 0.5, 0.4421], ["Ga", 0.0, 0.8333, 0.4421], ["Ga", 1.0, 0.3333, 0.4421], ["N", 0.0, 0.5, 0.4282], ["N", 0.1667, 0.8333, 0.4282], ["N", 0.0, 0.0, 0.4282], ["N", 0.1667, 0.3333, 0.4282], ["N", 0.3333, 0.6667, 0.4282], ["N", 0.3333, 0.1667, 0.4282], ["N", 0.5, 0.5, 0.4282], ["N", 0.6667, 0.8333, 0.4282], ["N", 0.5, 0.0, 0.4282], ["N", 0.6667, 0.3333, 0.4282], ["N", 0.8333, 0.6667, 0.4282], ["N", 0.8333, 0.1667, 0.4282], ["Ga", 0.0, 0.5, 0.3855], ["Ga", 0.1667, 0.8333, 0.3855], ["Ga", 0.0, 0.0, 0.3855], ["Ga", 0.1667, 0.3333, 0.3855], ["Ga", 0.3333, 0.6667, 0.3855], ["Ga", 0.3333, 0.1667, 0.3855], ["Ga", 0.5, 0.5, 0.3855], ["Ga", 0.6667, 0.8333, 0.3855], ["Ga", 0.5, 0.0, 0.3855], ["Ga", 0.6667, 0.3333, 0.3855], ["Ga", 0.8333, 0.6667, 0.3855], ["Ga", 0.8333, 0.1667, 0.3855], ["N", 0.1667, 0.6667, 0.3715], ["N", 0.3333, 1.0, 0.3715], ["N", 0.1667, 0.1667, 0.3715], ["N", 0.3333, 0.5, 0.3715], ["N", 0.5, 0.8333, 0.3715], ["N", 0.5, 0.3333, 0.3715], ["N", 0.6667, 0.6667, 0.3715], ["N", 0.8333, 1.0, 0.3715], ["N", 0.6667, 0.1667, 0.3715], ["N", 0.8333, 0.5, 0.3715], ["N", 0.0, 0.8333, 0.3715], ["N", 1.0, 0.3333, 0.3715], ["H", 0.3333, 1.0, 0.3493], ["H", 0.1667, 0.1667, 0.3493], ["H", 0.3333, 0.5, 0.3493], ["H", 0.5, 0.8333, 0.3493], ["H", 0.6667, 0.6667, 0.3493], ["H", 0.6667, 0.1667, 0.3493], ["H", 0.8333, 0.5, 0.3493], ["H", 0.0, 0.8333, 0.3493], ["H", 1.0, 0.3333, 0.3493], ["Ga", 0.0017, 0.5018, 0.9995], ["Ga", 0.1718, 0.8309, 0.999], ["Ga", 0.9951, 0.9891, 0.0003], ["Ga", 0.1616, 0.3236, 0.0002], ["Ga", 0.3376, 0.6644, 0.0031], ["Ga", 0.3326, 0.1636, 0.0018], ["Ga", 0.497, 0.4925, 0.0013], ["Ga", 0.6695, 0.8282, 0.9999], ["Ga", 0.503, 0.9999, 0.9997], ["Ga", 0.6722, 0.3324, 0.0005], ["Ga", 0.8331, 0.6609, 0.0004], ["Ga", 0.8348, 0.1614, 0.0006], ["N", 0.1705, 0.6661, 0.0144], ["N", 0.3355, 0.9977, 0.0138], ["N", 0.1627, 0.1581, 0.0146], ["N", 0.3287, 0.4916, 0.0148], ["N", 0.5054, 0.8349, 0.0139], ["N", 0.5029, 0.3293, 0.0139], ["N", 0.6648, 0.6596, 0.0146], ["N", 0.832, 0.9953, 0.0148], ["N", 0.6695, 0.1644, 0.0139], ["N", 0.8353, 0.4979, 0.0148], ["N", 0.0036, 0.8271, 0.0134], ["N", 0.9995, 0.3323, 0.0131], ["Ga", 0.1666, 0.6669, 0.0568], ["Ga", 0.3335, 0.9991, 0.0566], ["Ga", 0.1658, 0.1654, 0.0569], ["Ga", 0.3325, 0.4984, 0.0572], ["Ga", 0.5017, 0.8345, 0.0567], ["Ga", 0.5009, 0.3331, 0.0568], ["Ga", 0.6667, 0.666, 0.0568], ["Ga", 0.833, 0.9993, 0.0569], ["Ga", 0.6672, 0.1665, 0.0566], ["Ga", 0.8338, 0.5, 0.0569], ["Ga", 0.0009, 0.8326, 0.0563], ["Ga", 1.0, 0.3336, 0.0563], ["N", 0.0, 0.5, 0.0706], ["N", 0.1667, 0.8333, 0.0706], ["N", 0.0, 0.0, 0.0706], ["N", 0.1667, 0.3333, 0.0706], ["N", 0.3333, 0.6667, 0.0706], ["N", 0.3333, 0.1667, 0.0706], ["N", 0.5, 0.5, 0.0706], ["N", 0.6667, 0.8333, 0.0706], ["N", 0.5, 0.0, 0.0706], ["N", 0.6667, 0.3333, 0.0706], ["N", 0.8333, 0.6667, 0.0706], ["N", 0.8333, 0.1667, 0.0706], ["Ga", 0.0, 0.5, 0.1133], ["Ga", 0.1667, 0.8333, 0.1133], ["Ga", 0.0, 0.0, 0.1133], ["Ga", 0.1667, 0.3333, 0.1133], ["Ga", 0.3333, 0.6667, 0.1133], ["Ga", 0.3333, 0.1667, 0.1133], ["Ga", 0.5, 0.5, 0.1133], ["Ga", 0.6667, 0.8333, 0.1133], ["Ga", 0.5, 0.0, 0.1133], ["Ga", 0.6667, 0.3333, 0.1133], ["Ga", 0.8333, 0.6667, 0.1133], ["Ga", 0.8333, 0.1667, 0.1133], ["N", 0.1667, 0.6667, 0.1273], ["N", 0.3333, 1.0, 0.1273], ["N", 0.1667, 0.1667, 0.1273], ["N", 0.3333, 0.5, 0.1273], ["N", 0.5, 0.8333, 0.1273], ["N", 0.5, 0.3333, 0.1273], ["N", 0.6667, 0.6667, 0.1273], ["N", 0.8333, 1.0, 0.1273], ["N", 0.6667, 0.1667, 0.1273], ["N", 0.8333, 0.5, 0.1273], ["N", 0.0, 0.8333, 0.1273], ["N", 1.0, 0.3333, 0.1273], ["Ga", 0.1667, 0.6667, 0.17], ["Ga", 0.3333, 1.0, 0.17], ["Ga", 0.1667, 0.1667, 0.17], ["Ga", 0.3333, 0.5, 0.17], ["Ga", 0.5, 0.8333, 0.17], ["Ga", 0.5, 0.3333, 0.17], ["Ga", 0.6667, 0.6667, 0.17], ["Ga", 0.8333, 1.0, 0.17], ["Ga", 0.6667, 0.1667, 0.17], ["Ga", 0.8333, 0.5, 0.17], ["Ga", 0.0, 0.8333, 0.17], ["Ga", 1.0, 0.3333, 0.17], ["N", 0.0, 0.5, 0.1839], ["N", 0.1667, 0.8333, 0.1839], ["N", 0.0, 0.0, 0.1839], ["N", 0.1667, 0.3333, 0.1839], ["N", 0.3333, 0.6667, 0.1839], ["N", 0.3333, 0.1667, 0.1839], ["N", 0.5, 0.5, 0.1839], ["N", 0.6667, 0.8333, 0.1839], ["N", 0.5, 0.0, 0.1839], ["N", 0.6667, 0.3333, 0.1839], ["N", 0.8333, 0.6667, 0.1839], ["N", 0.8333, 0.1667, 0.1839], ["Ga", 0.0, 0.5, 0.2266], ["Ga", 0.1667, 0.8333, 0.2266], ["Ga", 0.0, 0.0, 0.2266], ["Ga", 0.1667, 0.3333, 0.2266], ["Ga", 0.3333, 0.6667, 0.2266], ["Ga", 0.3333, 0.1667, 0.2266], ["Ga", 0.5, 0.5, 0.2266], ["Ga", 0.6667, 0.8333, 0.2266], ["Ga", 0.5, 0.0, 0.2266], ["Ga", 0.6667, 0.3333, 0.2266], ["Ga", 0.8333, 0.6667, 0.2266], ["Ga", 0.8333, 0.1667, 0.2266], ["N", 0.1667, 0.6667, 0.2406], ["N", 0.3333, 1.0, 0.2406], ["N", 0.1667, 0.1667, 0.2406], ["N", 0.3333, 0.5, 0.2406], ["N", 0.5, 0.8333, 0.2406], ["N", 0.5, 0.3333, 0.2406], ["N", 0.6667, 0.6667, 0.2406], ["N", 0.8333, 1.0, 0.2406], ["N", 0.6667, 0.1667, 0.2406], ["N", 0.8333, 0.5, 0.2406], ["N", 0.0, 0.8333, 0.2406], ["N", 1.0, 0.3333, 0.2406], ["H", 0.3333, 1.0, 0.2629], ["H", 0.1667, 0.1667, 0.2629], ["H", 0.3333, 0.5, 0.2629], ["H", 0.5, 0.8333, 0.2629], ["H", 0.6667, 0.6667, 0.2629], ["H", 0.6667, 0.1667, 0.2629], ["H", 0.8333, 0.5, 0.2629], ["H", 0.0, 0.8333, 0.2629], ["H", 1.0, 0.3333, 0.2629], ["O", 0.2373, 0.7005, 0.8116], ["O", 0.5268, 0.2292, 0.8577], ["O", 0.5656, 0.8087, 0.8159], ["O", 0.9156, 0.7958, 0.7603], ["Ga", 0.9998, 0.0398, 0.8237], ["O", 0.8821, 0.2858, 0.7529], ["Ga", 0.3044, 0.1778, 0.7236], ["O", 0.2109, 0.5919, 0.9117], ["O", 0.0239, 0.0676, 0.9087], ["O", 0.9086, 0.6958, 0.654], ["O", 0.0703, 0.5343, 0.8583], ["O", 0.2812, 0.3421, 0.9062], ["Ga", 0.5159, 0.6192, 0.8239], ["Ga", 0.0657, 0.638, 0.7914], ["O", 0.9568, 0.4498, 0.8041], ["Ga", 0.8427, 0.6378, 0.7319], ["O", 0.6343, 0.3135, 0.652], ["Ga", 0.8132, 0.5118, 0.9385], ["O", 0.6625, 0.7856, 0.9604], ["O", 0.3676, 0.6989, 0.6535], ["O", 0.8226, 0.6587, 0.9602], ["O", 0.7154, 0.3415, 0.9607], ["O", 0.2205, 0.8431, 0.9582], ["Ga", 0.8815, 0.9231, 0.8847], ["Ga", 0.0948, 0.9413, 0.7696], ["O", 0.1787, 0.3944, 0.7554], ["O", 0.7541, 0.4939, 0.8553], ["Be", 0.8159, 0.7972, 0.947], ["O", 0.7069, 0.6642, 0.7111], ["O", 0.2235, 0.8829, 0.7603], ["Ga", 0.5106, 0.6803, 0.6738], ["Ga", 0.1923, 0.6647, 0.9451], ["O", 0.8121, 0.7782, 0.9126], ["O", 0.1627, 0.6746, 0.6914], ["Ga", 0.5403, 0.9554, 0.7201], ["Ga", 0.3126, 0.3075, 0.9429], ["O", 0.362, 0.9003, 0.7088], ["O", 0.7852, 0.2752, 0.8532], ["O", 0.8773, 0.9741, 0.7004], ["O", 0.9626, 0.8642, 0.8556], ["O", 0.0294, 0.0137, 0.6512], ["O", 0.6785, 0.1044, 0.7002], ["O", 0.1128, 0.9668, 0.8092], ["O", 0.3533, 0.0829, 0.9068], ["O", 0.692, 0.1901, 0.9045], ["Ga", 0.2339, 0.4332, 0.716], ["Ga", 0.0534, 0.1981, 0.7643], ["O", 0.2266, 0.1695, 0.8563], ["O", 0.4166, 0.5625, 0.7066], ["Ga", 0.5382, 0.3494, 0.7741], ["O", 0.6562, 0.3079, 0.8009], ["O", 0.684, 0.4865, 0.7508], ["O", 0.5131, 0.9646, 0.8541], ["O", 0.4837, 0.9977, 0.6515], ["Be", 0.0863, 0.862, 0.8366], ["Ga", 0.3473, 0.0207, 0.942], ["Ga", 0.6898, 0.1752, 0.9433], ["O", 0.5245, 0.5289, 0.6526], ["O", 0.7937, 0.1434, 0.6508], ["O", 0.6891, 0.7348, 0.8599], ["O", 0.2096, 0.3946, 0.856], ["Ga", 0.7449, 0.8407, 0.7238], ["Ga", 0.5805, 0.4029, 0.8341], ["O", 0.9788, 0.6924, 0.8207], ["O", 0.336, 0.2342, 0.6478], ["Ga", 0.4926, 0.6495, 0.946], ["Ga", 0.3189, 0.8289, 0.6704], ["Ga", 0.9054, 0.4886, 0.84], ["Ga", 0.3489, 0.8704, 0.8317], ["Be", 0.317, 0.4506, 0.7737], ["O", 0.7302, 0.9665, 0.8845], ["O", 0.6548, 0.4642, 0.9107], ["O", 0.8312, 0.1468, 0.9592], ["Be", 0.0547, 0.3893, 0.6677], ["O", 0.9924, 0.4709, 0.6515], ["O", 0.1864, 0.8577, 0.651], ["O", 0.3516, 0.673, 0.9628], ["O", 0.8862, 0.475, 0.9059], ["O", 0.7272, 0.1109, 0.8058], ["Ga", 0.961, 0.436, 0.7298], ["O", 0.4521, 0.4726, 0.9614], ["O", 0.426, 0.3075, 0.8089], ["O", 0.1028, 0.2154, 0.8046], ["O", 0.94, 0.9532, 0.9617], ["O", 0.5151, 0.0409, 0.9592], ["O", 0.2309, 0.9072, 0.8533], ["Ga", 0.977, 0.1206, 0.9427], ["Ga", 0.6673, 0.6228, 0.8931], ["Ga", 0.2721, 0.3055, 0.8259], ["O", 0.4388, 0.1787, 0.7514], ["O", 0.3292, 0.1645, 0.9612], ["O", 0.8657, 0.5025, 0.7078], ["Ga", 0.0564, 0.8892, 0.6753], ["O", 0.4293, 0.4323, 0.7582], ["O", 0.1394, 0.2718, 0.9604], ["Ga", 0.8232, 0.1606, 0.8775], ["O", 0.0122, 0.7786, 0.7089], ["Ga", 0.589, 0.847, 0.8578], ["O", 0.6678, 0.83, 0.6517], ["O", 0.0153, 0.5489, 0.9607], ["Ga", 0.3682, 0.5047, 0.8823], ["O", 0.0597, 0.6136, 0.7512], ["O", 0.8842, 0.0366, 0.7652], ["O", 0.3321, 0.5016, 0.8065], ["O", 0.5921, 0.8375, 0.7022], ["O", 0.5383, 0.9632, 0.7596], ["O", 0.0649, 0.4049, 0.7016], ["O", 0.4857, 0.4776, 0.8563], ["Ga", 0.3333, 0.0913, 0.8684], ["Ga", 0.1718, 0.776, 0.7252], ["Ga", 0.8072, 0.287, 0.7875], ["O", 0.8373, 0.8855, 0.8086], ["Ga", 0.9798, 0.6019, 0.6763], ["O", 0.1245, 0.3135, 0.652], ["Ga", 0.5459, 0.5071, 0.7262], ["O", 0.9554, 0.1095, 0.8566], ["O", 0.9877, 0.2792, 0.8997], ["O", 0.5084, 0.6285, 0.9077], ["Ga", 0.6979, 0.3464, 0.8857], ["Ga", 0.4095, 0.0195, 0.7695], ["O", 0.6778, 0.8059, 0.7612], ["O", 0.4853, 0.3365, 0.7054], ["Ga", 0.602, 0.1412, 0.8307], ["O", 0.6557, 0.581, 0.8112], ["Be", 0.8349, 0.871, 0.7742], ["Ga", 0.1701, 0.178, 0.6701], ["Ga", 0.1176, 0.2211, 0.8818], ["Ga", 0.6393, 0.1587, 0.6659], ["Ga", 0.7578, 0.9917, 0.6762], ["Ga", 0.226, 0.5556, 0.8361], ["O", 0.2106, 0.0488, 0.693], ["O", 0.1599, 0.1126, 0.7526], ["O", 0.3999, 0.664, 0.8573], ["O", 0.4299, 0.0288, 0.8085], ["Ga", 0.0433, 0.4675, 0.8966], ["Ga", 0.671, 0.9423, 0.7856], ["Ga", 0.8157, 0.7293, 0.8294], ["Ga", 0.4995, 0.3592, 0.6668], ["O", 0.2176, 0.2699, 0.7051]]}, "structure_after_r2scan": {"lattice_angstrom": [[9.567, 5.524, 0.0], [-9.567, 5.524, 0.0], [0.0, 0.0, 45.837]], "sites_fractional": [["Ga", 0.0001, 0.4984, 0.6118], ["Ga", 0.1684, 0.8389, 0.6113], ["Ga", 0.0037, 0.0026, 0.611], ["Ga", 0.1634, 0.3329, 0.6121], ["Ga", 0.3381, 0.6715, 0.613], ["Ga", 0.3344, 0.1741, 0.6103], ["Ga", 0.5049, 0.5086, 0.6115], ["Ga", 0.6703, 0.8362, 0.6119], ["Ga", 0.4974, 0.9996, 0.6113], ["Ga", 0.6659, 0.3354, 0.6108], ["Ga", 0.8439, 0.6718, 0.6152], ["Ga", 0.832, 0.1664, 0.6115], ["N", 0.169, 0.6688, 0.5991], ["N", 0.3349, 0.0064, 0.5974], ["N", 0.1664, 0.1703, 0.5969], ["N", 0.3331, 0.5023, 0.5992], ["N", 0.5027, 0.8359, 0.5976], ["N", 0.5035, 0.3411, 0.5973], ["N", 0.676, 0.6715, 0.5988], ["N", 0.8362, 0.0025, 0.5982], ["N", 0.6653, 0.1681, 0.5979], ["N", 0.8345, 0.5021, 0.599], ["N", 0.002, 0.836, 0.5976], ["N", 0.9976, 0.3325, 0.5974], ["Ga", 0.1673, 0.6669, 0.556], ["Ga", 0.3336, 0.0009, 0.5552], ["Ga", 0.1662, 0.1671, 0.555], ["Ga", 0.333, 0.5002, 0.556], ["Ga", 0.5004, 0.8335, 0.5554], ["Ga", 0.5006, 0.3346, 0.5551], ["Ga", 0.669, 0.6676, 0.5561], ["Ga", 0.8337, 0.0003, 0.5556], ["Ga", 0.6664, 0.1667, 0.5554], ["Ga", 0.8336, 0.5011, 0.556], ["Ga", 0.9997, 0.8332, 0.5555], ["Ga", 0.9996, 0.333, 0.5553], ["N", 0.0, 0.5, 0.5415], ["N", 0.1667, 0.8333, 0.5415], ["N", 0.0, 0.0, 0.5415], ["N", 0.1667, 0.3333, 0.5415], ["N", 0.3333, 0.6667, 0.5415], ["N", 0.3333, 0.1667, 0.5415], ["N", 0.5, 0.5, 0.5415], ["N", 0.6667, 0.8333, 0.5415], ["N", 0.5, 0.0, 0.5415], ["N", 0.6667, 0.3333, 0.5415], ["N", 0.8333, 0.6667, 0.5415], ["N", 0.8333, 0.1667, 0.5415], ["Ga", 0.0, 0.5, 0.4988], ["Ga", 0.1667, 0.8333, 0.4988], ["Ga", 0.0, 0.0, 0.4988], ["Ga", 0.1667, 0.3333, 0.4988], ["Ga", 0.3333, 0.6667, 0.4988], ["Ga", 0.3333, 0.1667, 0.4988], ["Ga", 0.5, 0.5, 0.4988], ["Ga", 0.6667, 0.8333, 0.4988], ["Ga", 0.5, 0.0, 0.4988], ["Ga", 0.6667, 0.3333, 0.4988], ["Ga", 0.8333, 0.6667, 0.4988], ["Ga", 0.8333, 0.1667, 0.4988], ["N", 0.1667, 0.6667, 0.4848], ["N", 0.3333, 1.0, 0.4848], ["N", 0.1667, 0.1667, 0.4848], ["N", 0.3333, 0.5, 0.4848], ["N", 0.5, 0.8333, 0.4848], ["N", 0.5, 0.3333, 0.4848], ["N", 0.6667, 0.6667, 0.4848], ["N", 0.8333, 1.0, 0.4848], ["N", 0.6667, 0.1667, 0.4848], ["N", 0.8333, 0.5, 0.4848], ["N", 0.0, 0.8333, 0.4848], ["N", 1.0, 0.3333, 0.4848], ["Ga", 0.1667, 0.6667, 0.4421], ["Ga", 0.3333, 1.0, 0.4421], ["Ga", 0.1667, 0.1667, 0.4421], ["Ga", 0.3333, 0.5, 0.4421], ["Ga", 0.5, 0.8333, 0.4421], ["Ga", 0.5, 0.3333, 0.4421], ["Ga", 0.6667, 0.6667, 0.4421], ["Ga", 0.8333, 1.0, 0.4421], ["Ga", 0.6667, 0.1667, 0.4421], ["Ga", 0.8333, 0.5, 0.4421], ["Ga", 0.0, 0.8333, 0.4421], ["Ga", 1.0, 0.3333, 0.4421], ["N", 0.0, 0.5, 0.4282], ["N", 0.1667, 0.8333, 0.4282], ["N", 0.0, 0.0, 0.4282], ["N", 0.1667, 0.3333, 0.4282], ["N", 0.3333, 0.6667, 0.4282], ["N", 0.3333, 0.1667, 0.4282], ["N", 0.5, 0.5, 0.4282], ["N", 0.6667, 0.8333, 0.4282], ["N", 0.5, 0.0, 0.4282], ["N", 0.6667, 0.3333, 0.4282], ["N", 0.8333, 0.6667, 0.4282], ["N", 0.8333, 0.1667, 0.4282], ["Ga", 0.0, 0.5, 0.3855], ["Ga", 0.1667, 0.8333, 0.3855], ["Ga", 0.0, 0.0, 0.3855], ["Ga", 0.1667, 0.3333, 0.3855], ["Ga", 0.3333, 0.6667, 0.3855], ["Ga", 0.3333, 0.1667, 0.3855], ["Ga", 0.5, 0.5, 0.3855], ["Ga", 0.6667, 0.8333, 0.3855], ["Ga", 0.5, 0.0, 0.3855], ["Ga", 0.6667, 0.3333, 0.3855], ["Ga", 0.8333, 0.6667, 0.3855], ["Ga", 0.8333, 0.1667, 0.3855], ["N", 0.1667, 0.6667, 0.3715], ["N", 0.3333, 1.0, 0.3715], ["N", 0.1667, 0.1667, 0.3715], ["N", 0.3333, 0.5, 0.3715], ["N", 0.5, 0.8333, 0.3715], ["N", 0.5, 0.3333, 0.3715], ["N", 0.6667, 0.6667, 0.3715], ["N", 0.8333, 1.0, 0.3715], ["N", 0.6667, 0.1667, 0.3715], ["N", 0.8333, 0.5, 0.3715], ["N", 0.0, 0.8333, 0.3715], ["N", 1.0, 0.3333, 0.3715], ["H", 0.3333, 1.0, 0.3493], ["H", 0.1667, 0.1667, 0.3493], ["H", 0.3333, 0.5, 0.3493], ["H", 0.5, 0.8333, 0.3493], ["H", 0.6667, 0.6667, 0.3493], ["H", 0.6667, 0.1667, 0.3493], ["H", 0.8333, 0.5, 0.3493], ["H", 0.0, 0.8333, 0.3493], ["H", 1.0, 0.3333, 0.3493], ["Ga", 0.9987, 0.5019, 0.9994], ["Ga", 0.1691, 0.8305, 0.9987], ["Ga", 0.9928, 0.9897, 0.9997], ["Ga", 0.1588, 0.3234, 0.9999], ["Ga", 0.334, 0.6639, 0.0028], ["Ga", 0.3297, 0.1633, 0.0018], ["Ga", 0.4944, 0.492, 0.0011], ["Ga", 0.6663, 0.8281, 0.9997], ["Ga", 0.5004, 0.0001, 0.9996], ["Ga", 0.6696, 0.3325, 0.0003], ["Ga", 0.8305, 0.6612, 0.9999], ["Ga", 0.832, 0.1615, 0.0001], ["N", 0.1678, 0.6661, 0.0144], ["N", 0.3329, 0.9973, 0.0139], ["N", 0.1601, 0.1582, 0.0146], ["N", 0.3265, 0.4917, 0.0147], ["N", 0.5021, 0.8345, 0.0138], ["N", 0.5005, 0.329, 0.014], ["N", 0.6625, 0.6596, 0.0145], ["N", 0.8296, 0.9955, 0.0146], ["N", 0.6674, 0.1646, 0.0139], ["N", 0.8328, 0.4983, 0.0147], ["N", 0.0012, 0.8277, 0.0131], ["N", 0.9969, 0.3323, 0.013], ["Ga", 0.1663, 0.6669, 0.0567], ["Ga", 0.3331, 0.9991, 0.0565], ["Ga", 0.1653, 0.1654, 0.0568], ["Ga", 0.3321, 0.4984, 0.057], ["Ga", 0.5013, 0.8345, 0.0565], ["Ga", 0.5007, 0.3332, 0.0567], ["Ga", 0.6664, 0.6659, 0.0567], ["Ga", 0.8328, 0.9994, 0.0567], ["Ga", 0.667, 0.1664, 0.0565], ["Ga", 0.8335, 0.5002, 0.0567], ["Ga", 0.0006, 0.8327, 0.0561], ["Ga", 0.9997, 0.3336, 0.0561], ["N", 0.0, 0.5, 0.0706], ["N", 0.1667, 0.8333, 0.0706], ["N", 0.0, 0.0, 0.0706], ["N", 0.1667, 0.3333, 0.0706], ["N", 0.3333, 0.6667, 0.0706], ["N", 0.3333, 0.1667, 0.0706], ["N", 0.5, 0.5, 0.0706], ["N", 0.6667, 0.8333, 0.0706], ["N", 0.5, 0.0, 0.0706], ["N", 0.6667, 0.3333, 0.0706], ["N", 0.8333, 0.6667, 0.0706], ["N", 0.8333, 0.1667, 0.0706], ["Ga", 0.0, 0.5, 0.1133], ["Ga", 0.1667, 0.8333, 0.1133], ["Ga", 0.0, 0.0, 0.1133], ["Ga", 0.1667, 0.3333, 0.1133], ["Ga", 0.3333, 0.6667, 0.1133], ["Ga", 0.3333, 0.1667, 0.1133], ["Ga", 0.5, 0.5, 0.1133], ["Ga", 0.6667, 0.8333, 0.1133], ["Ga", 0.5, 0.0, 0.1133], ["Ga", 0.6667, 0.3333, 0.1133], ["Ga", 0.8333, 0.6667, 0.1133], ["Ga", 0.8333, 0.1667, 0.1133], ["N", 0.1667, 0.6667, 0.1273], ["N", 0.3333, 1.0, 0.1273], ["N", 0.1667, 0.1667, 0.1273], ["N", 0.3333, 0.5, 0.1273], ["N", 0.5, 0.8333, 0.1273], ["N", 0.5, 0.3333, 0.1273], ["N", 0.6667, 0.6667, 0.1273], ["N", 0.8333, 1.0, 0.1273], ["N", 0.6667, 0.1667, 0.1273], ["N", 0.8333, 0.5, 0.1273], ["N", 0.0, 0.8333, 0.1273], ["N", 1.0, 0.3333, 0.1273], ["Ga", 0.1667, 0.6667, 0.17], ["Ga", 0.3333, 1.0, 0.17], ["Ga", 0.1667, 0.1667, 0.17], ["Ga", 0.3333, 0.5, 0.17], ["Ga", 0.5, 0.8333, 0.17], ["Ga", 0.5, 0.3333, 0.17], ["Ga", 0.6667, 0.6667, 0.17], ["Ga", 0.8333, 1.0, 0.17], ["Ga", 0.6667, 0.1667, 0.17], ["Ga", 0.8333, 0.5, 0.17], ["Ga", 0.0, 0.8333, 0.17], ["Ga", 1.0, 0.3333, 0.17], ["N", 0.0, 0.5, 0.1839], ["N", 0.1667, 0.8333, 0.1839], ["N", 0.0, 0.0, 0.1839], ["N", 0.1667, 0.3333, 0.1839], ["N", 0.3333, 0.6667, 0.1839], ["N", 0.3333, 0.1667, 0.1839], ["N", 0.5, 0.5, 0.1839], ["N", 0.6667, 0.8333, 0.1839], ["N", 0.5, 0.0, 0.1839], ["N", 0.6667, 0.3333, 0.1839], ["N", 0.8333, 0.6667, 0.1839], ["N", 0.8333, 0.1667, 0.1839], ["Ga", 0.0, 0.5, 0.2266], ["Ga", 0.1667, 0.8333, 0.2266], ["Ga", 0.0, 0.0, 0.2266], ["Ga", 0.1667, 0.3333, 0.2266], ["Ga", 0.3333, 0.6667, 0.2266], ["Ga", 0.3333, 0.1667, 0.2266], ["Ga", 0.5, 0.5, 0.2266], ["Ga", 0.6667, 0.8333, 0.2266], ["Ga", 0.5, 0.0, 0.2266], ["Ga", 0.6667, 0.3333, 0.2266], ["Ga", 0.8333, 0.6667, 0.2266], ["Ga", 0.8333, 0.1667, 0.2266], ["N", 0.1667, 0.6667, 0.2406], ["N", 0.3333, 1.0, 0.2406], ["N", 0.1667, 0.1667, 0.2406], ["N", 0.3333, 0.5, 0.2406], ["N", 0.5, 0.8333, 0.2406], ["N", 0.5, 0.3333, 0.2406], ["N", 0.6667, 0.6667, 0.2406], ["N", 0.8333, 1.0, 0.2406], ["N", 0.6667, 0.1667, 0.2406], ["N", 0.8333, 0.5, 0.2406], ["N", 0.0, 0.8333, 0.2406], ["N", 1.0, 0.3333, 0.2406], ["H", 0.3333, 1.0, 0.2629], ["H", 0.1667, 0.1667, 0.2629], ["H", 0.3333, 0.5, 0.2629], ["H", 0.5, 0.8333, 0.2629], ["H", 0.6667, 0.6667, 0.2629], ["H", 0.6667, 0.1667, 0.2629], ["H", 0.8333, 0.5, 0.2629], ["H", 0.0, 0.8333, 0.2629], ["H", 1.0, 0.3333, 0.2629], ["O", 0.2294, 0.7065, 0.812], ["O", 0.5229, 0.2336, 0.8578], ["O", 0.543, 0.8024, 0.817], ["O", 0.9033, 0.8073, 0.7572], ["Ga", 0.9747, 0.0548, 0.8167], ["O", 0.901, 0.2836, 0.7542], ["Ga", 0.3068, 0.1836, 0.7234], ["O", 0.201, 0.5869, 0.9111], ["O", 0.0169, 0.0679, 0.9076], ["O", 0.9096, 0.6928, 0.6536], ["O", 0.0588, 0.5379, 0.8575], ["O", 0.2719, 0.3412, 0.9065], ["Ga", 0.5124, 0.6207, 0.8256], ["Ga", 0.0602, 0.6377, 0.791], ["O", 0.9559, 0.4464, 0.8033], ["Ga", 0.8424, 0.6377, 0.7319], ["O", 0.6313, 0.3132, 0.6519], ["Ga", 0.8058, 0.5118, 0.9381], ["O", 0.6555, 0.7846, 0.9604], ["O", 0.3685, 0.6996, 0.6534], ["O", 0.8172, 0.6598, 0.9598], ["O", 0.7092, 0.3417, 0.9605], ["O", 0.2164, 0.8419, 0.9579], ["Ga", 0.8771, 0.9246, 0.883], ["Ga", 0.0813, 0.957, 0.7693], ["O", 0.1919, 0.4175, 0.7545], ["O", 0.7454, 0.4914, 0.855], ["Be", 0.81, 0.799, 0.9467], ["O", 0.7074, 0.6668, 0.711], ["O", 0.2087, 0.8913, 0.7599], ["Ga", 0.514, 0.6838, 0.6737], ["Ga", 0.1848, 0.6618, 0.9444], ["O", 0.8041, 0.7835, 0.9125], ["O", 0.1616, 0.6744, 0.6919], ["Ga", 0.5356, 0.954, 0.7207], ["Ga", 0.3063, 0.3045, 0.9426], ["O", 0.358, 0.9005, 0.7089], ["O", 0.7762, 0.2705, 0.8523], ["O", 0.8789, 0.9858, 0.7016], ["O", 0.947, 0.8411, 0.8577], ["O", 0.029, 0.0116, 0.6511], ["O", 0.673, 0.1073, 0.7014], ["O", 0.0918, 0.9726, 0.8097], ["O", 0.353, 0.0904, 0.9077], ["O", 0.6834, 0.1885, 0.9042], ["Ga", 0.2391, 0.4414, 0.715], ["Ga", 0.0697, 0.2253, 0.7653], ["O", 0.2247, 0.1767, 0.8571], ["O", 0.4218, 0.568, 0.7061], ["Ga", 0.5396, 0.3535, 0.7746], ["O", 0.657, 0.3038, 0.7995], ["O", 0.6866, 0.4897, 0.7509], ["O", 0.5046, 0.9682, 0.8542], ["O", 0.484, 0.997, 0.6518], ["Be", 0.0838, 0.892, 0.839], ["Ga", 0.3435, 0.0204, 0.9421], ["Ga", 0.6847, 0.1762, 0.9428], ["O", 0.5243, 0.5303, 0.6522], ["O", 0.7897, 0.1432, 0.6514], ["O", 0.6645, 0.7207, 0.8594], ["O", 0.1959, 0.3992, 0.8573], ["Ga", 0.7521, 0.8433, 0.724], ["Ga", 0.5702, 0.4027, 0.8346], ["O", 0.9553, 0.6773, 0.8172], ["O", 0.3348, 0.234, 0.6479], ["Ga", 0.4856, 0.6464, 0.9464], ["Ga", 0.3168, 0.826, 0.6709], ["Ga", 0.8973, 0.4935, 0.8377], ["Ga", 0.3378, 0.8756, 0.8325], ["Be", 0.3246, 0.4655, 0.7743], ["O", 0.7215, 0.9631, 0.8837], ["O", 0.6495, 0.4668, 0.9104], ["O", 0.8262, 0.1475, 0.9588], ["Be", 0.0518, 0.3861, 0.6677], ["O", 0.9916, 0.4697, 0.6516], ["O", 0.188, 0.8589, 0.651], ["O", 0.3433, 0.669, 0.9624], ["O", 0.8781, 0.4718, 0.9059], ["O", 0.7198, 0.103, 0.8049], ["Ga", 0.9658, 0.4354, 0.7303], ["O", 0.4464, 0.4696, 0.9614], ["O", 0.4226, 0.3043, 0.8083], ["O", 0.1129, 0.2443, 0.8056], ["O", 0.9344, 0.9538, 0.9613], ["O", 0.5111, 0.0411, 0.9593], ["O", 0.2257, 0.9219, 0.8536], ["Ga", 0.9713, 0.1207, 0.9418], ["Ga", 0.662, 0.6274, 0.8943], ["Ga", 0.2775, 0.3167, 0.8277], ["O", 0.4415, 0.1844, 0.7507], ["O", 0.3222, 0.1618, 0.9615], ["O", 0.8653, 0.4976, 0.7085], ["Ga", 0.0585, 0.889, 0.675], ["O", 0.4356, 0.4433, 0.759], ["O", 0.1334, 0.2691, 0.9604], ["Ga", 0.8127, 0.1565, 0.8767], ["O", 0.0082, 0.7748, 0.7081], ["Ga", 0.5716, 0.8437, 0.8592], ["O", 0.6703, 0.8324, 0.6518], ["O", 0.0099, 0.5499, 0.9608], ["Ga", 0.3539, 0.5056, 0.8833], ["O", 0.0578, 0.6153, 0.751], ["O", 0.9251, 0.048, 0.7747], ["O", 0.3321, 0.5122, 0.807], ["O", 0.5943, 0.842, 0.7023], ["O", 0.5148, 0.9544, 0.7599], ["O", 0.0652, 0.4034, 0.7013], ["O", 0.4561, 0.4633, 0.8544], ["Ga", 0.3332, 0.1035, 0.8695], ["Ga", 0.169, 0.7794, 0.7255], ["Ga", 0.8087, 0.2811, 0.7875], ["O", 0.8123, 0.8698, 0.8104], ["Ga", 0.978, 0.5992, 0.677], ["O", 0.1206, 0.3102, 0.6517], ["Ga", 0.5477, 0.5091, 0.7263], ["O", 0.9454, 0.1021, 0.8547], ["O", 0.977, 0.2762, 0.8985], ["O", 0.4994, 0.6259, 0.9081], ["Ga", 0.6939, 0.3473, 0.8854], ["Ga", 0.3945, 0.0226, 0.7697], ["O", 0.6818, 0.8354, 0.7605], ["O", 0.4888, 0.3405, 0.7053], ["Ga", 0.5972, 0.144, 0.8302], ["O", 0.6446, 0.5754, 0.8114], ["Be", 0.8246, 0.8728, 0.7764], ["Ga", 0.1679, 0.1774, 0.6703], ["Ga", 0.1083, 0.2214, 0.8805], ["Ga", 0.636, 0.1602, 0.6669], ["Ga", 0.7541, 0.9936, 0.6773], ["Ga", 0.2189, 0.5594, 0.8361], ["O", 0.2074, 0.0498, 0.6935], ["O", 0.1704, 0.133, 0.7528], ["O", 0.3864, 0.6667, 0.8594], ["O", 0.424, 0.0304, 0.8083], ["Ga", 0.0339, 0.4652, 0.8951], ["Ga", 0.6313, 0.9278, 0.7873], ["Ga", 0.8083, 0.7218, 0.8298], ["Ga", 0.4978, 0.3611, 0.6668], ["O", 0.2247, 0.2788, 0.704]]}, "definitions": "The barrier for holes is the channel's valence edge less the insulator's, and that for electrons is the insulator's conduction edge less the channel's. By our own rule, the glass's valence edge passes over one filled level for every 20 anions, which in oxides usually puts it 0.2 to 0.7 eV under the highest, and with nitrogen can put it further. Its conduction edge passes over up to as many empty levels that are spread over fewer than ten atoms.", "run_times": ["r²SCAN and HSE06 on the channel's crystal (4 atoms): 11 s on 16 vCPUs (Intel Xeon).", "melt, quench and vibrations of the glass with PET-MAD, 6 runs (125 atoms): 1,600 to 3,230 s each on 4 vCPUs (AMD EPYC, Intel Xeon).", "r²SCAN relaxation of the glass in the DFT code, 6 runs (125 atoms): 247 to 411 s each on 16 vCPUs (AMD EPYC, Intel Xeon).", "levels of the glass in the DFT code, once with HSE06 and twice with dielectric-dependent PBE0, 6 runs (125 atoms): 577 to 704 s each on 16 vCPUs (AMD EPYC, Intel Xeon).", "melt and quench of the insulator on the channel with PET-MAD, 10 runs (307 atoms): 766 to 1,980 s each on 16 vCPUs (AMD EPYC, Intel Xeon).", "r²SCAN relaxation of the stack in the DFT code, 10 runs (397 atoms): 268 to 1,470 s each on 16 vCPUs (AMD EPYC, Intel Xeon)."]}